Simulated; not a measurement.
{"formula": "Ti2VO2(PO4)2", "space_group": "P2_1/c", "property": "refractive index and optical absorption", "method": {"name": "r²SCAN+U by independent particles, moved to HSE06's gap, without excitons, local fields, phonons or spin–orbit coupling", "program": "dft", "known_error": "We have no test on magnets, and in our tests on 54 other crystals with direct gaps over 1.2 eV, it missed the refractive index measured below the gap by 3% on average."}, "notes": ["In a magnet one shift for all transitions is crude, and those within an ion's own shell, which colour many such crystals, are missing.", "HSE06 can hold up moments and open a false gap in a compound that is really a metal, as many with one d electron or a mixed valence are.", "The onsets share the error of HSE06's gap. In our tests on seven magnetic oxides of Ti or V, HSE06's gap was 0.9 to 2.2 eV wider than the measured one.", "The remaining notes are on the crystal's structure and ground state.", "In our tests on oxides, the gap in r²SCAN with a U missed measured ones by 0.5 eV on average, and was about as often too wide as too narrow.", "r²SCAN+U can choose the wrong magnetic order, or give one to a crystal that really has none."], "caution": "The crystal's structure or ground state is in some doubt; see the notes after the results.", "values": {"refractive_index_at_long_wavelengths": 2.07, "electronic_permittivity": 4.27, "refractive_index_at_589_nm": 2.46, "refractive_index_at_589_nm_by_polarisation": {"at 13° from a": 2.47, "along b": 2.37, "at 42° from c": 2.57}, "birefringence_at_long_wavelengths": 0.246, "birefringence_at_589_nm": 0.199, "abbe_number": null, "onset_of_direct_absorption_at_1_per_μm_eV": 1.87, "onset_above_band_gap_eV": 0.07, "onset_of_direct_absorption_at_10_per_μm_eV": 2.03, "direct_absorption_at_589_nm_per_μm": 12, "efficiency_of_an_ideal_solar_cell_0.5_μm_thick_by_direct_absorption_percent": 24.1}, "structure": {"cell": {"a": 7.377, "b": 7.442, "c": 7.334, "beta": 119.29}, "sites": [["Ti", "4e", 0.2658, 0.2239, 0.7901], ["V", "2a", 0, 0, 0], ["P", "4e", 0.2476, 0.6221, 0.9982], ["O", "4e", 0.0589, 0.7482, 0.909], ["O", "4e", 0.2224, 0.0041, 0.3201], ["O", "4e", 0.2309, 0.1621, 1.0026], ["O", "4e", 0.2598, 0.5101, 0.1786], ["O", "4e", 0.4419, 0.7374, 0.0744]], "relaxed_in": "r²SCAN+U (U = 1.4 eV on Ti and 1 eV on V)", "starting_structure": "a guess, made by putting other elements into another crystal's structure, and relaxing or resizing it with learned potentials"}, "ground_state": {"method": "r²SCAN+U", "program": "dft", "energy_above_hull_meV_per_atom": 0, "magnetic_order": "antiferromagnetic", "kind_of_order_is_decided_in_this_method": false}, "notes_on_the_results": {"notes": ["Every transition is moved up by 0.83 eV, which makes the least direct gap 1.80 eV, as in HSE06. That is also its band gap.", "The transition across r²SCAN+U's least direct gap, at Γ, is forbidden or nearly so: its Kane energy 2|p|²/m is under 0.01 eV. No transition at that point up to 3.0 eV higher has a mean Kane energy of 1 eV.", "The polarisations' onsets lie close together: their spread, from where one reaches 1 per μm to where all do, is 0.03 eV.", "Up to 9 eV, the mean ε₂, smoothed, has peaks of 3.4 at 2.2 eV and 4.8 at 5.8 eV.", "Light of 589 nm lies above the direct gap, so the index there is the real part of a complex one, which we haven't tested and which can change fast with the wavelength. The mean index doesn't rise from 656 nm to 486, where it is 2.54 and 1.83, so it has no Abbe number.", "Sunlight (AM1.5G) offers 19.8 mA/cm² above the band gap of 1.80 eV, of which a film 500 nm thick on a mirror, with no reflection at its front, absorbs 17.5. With only the radiative loss of a perfect absorber with that gap, a film's efficiency would be 24.1%.", "The remaining notes are on the crystal's structure and ground state.", "The magnetic order is undecided, since the lowest states are too close to rank with confidence.", "The gap depends on the order: in r²SCAN+U and on the same k-points, another state, with a net moment of 3.0 μB per formula unit, has a gap that is 0.06 eV narrower."]}, "run_times": {"this_property": ["HSE06 single point with band energies (30 atoms, 3×3×3 k-mesh, bands at 7 k-points, spin-polarised): 93 s on 16 vCPUs (AMD EPYC).", "r²SCAN+U single point with independent-particle optics, 2 runs (30 atoms, 5×5×5 k-mesh, spin-polarised): 2.1 min (1 k-point for the optics, 68 empty bands) and 57 min (111 empty bands) on 16 vCPUs (AMD EPYC).", "Together these used 16 vCPU-hours."]}}